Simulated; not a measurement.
{"formula": "Na3PuV2Se6", "space_group": "C2/m", "property": "magnetic ground state among collinear orders", "method": {"name": "r²SCAN", "program": "dft", "known_error": "On compounds of Ce, Yb and the actinides in our tests, it told rightly whether a magnet has a net moment or is an antiferromagnet in 29 of 41, and gave moments to 30 of 43 that have no magnetic order."}, "notes": ["The moments are spins alone, and a site's is that within a sphere whose radius is about 0.4 of its atom's shortest bond.", "A label such as Se1 counts that element's sites, in the structure's order.", "The values with spin–orbit coupling rest on a further run, with no atom moved and the spins started along c. All the others leave it out. A small change in an actinide's spin doesn't show that the coupling matters little.", "A partly filled 5f shell has several states in r²SCAN, and a calculation can end in one that is up to 0.1 eV per atom above the lowest, with another gap and another ranking of the magnetic orders.", "The moments on plutonium are the spins alone, without the orbital moment, which opposes the spin and is usually as large or larger. The real moments on plutonium, and their order, may be quite different, or they may vanish. With five 5f electrons plutonium's real moment is about 1 μB at most, and with six it is zero, so a larger spin here doesn't mean a larger real moment.", "r²SCAN puts the filled 5f levels of plutonium too high and the empty ones too low, so the real gap may be much wider than r²SCAN's.", "The ground state's two gaps alone don't show whether spin–orbit coupling has inverted the bands."], "caution": "Some of these results are doubtful; see the notes after them.", "values": {"magnetic_order": "ferromagnetic", "kind_of_order_is_decided_in_this_method": true, "net_moment_μB_per_formula_unit": 9.0, "magnetisation_T": 0.39, "site_moments_μB": {"Pu": 4.47, "V": 2.15, "Se1": -0.1, "Se2": -0.11}, "with_spin_orbit": {"sizes_of_spin_moments_μB": {"Pu": 4.23, "V": 2.18}, "net_spin_moment_μB_per_formula_unit": 8.86}, "without_it_on_the_same_k_points": {"sizes_of_spin_moments_μB": {"Pu": 4.47, "V": 2.15}, "net_spin_moment_μB_per_formula_unit": 9.0}, "list_of_orders": [{"order": "spins opposed in none of the Pu–V pairs at 3.87 Å, none of the V–V pairs at 3.88 Å, half of the Pu–V pairs at 7.26 Å and half of the V–V pairs at 7.27 Å", "energy_meV_per_magnetic_atom": -0.3}, {"order": "parallel spins", "energy_meV_per_magnetic_atom": 0}, {"order": "spins opposed in none of the Pu–V pairs at 3.87 Å, none of the V–V pairs at 3.88 Å, all of the Pu–V pairs at 7.26 Å and all of the V–V pairs at 7.27 Å", "energy_meV_per_magnetic_atom": 0.6}, {"order": "spins opposed in all of the Pu–V pairs at 3.87 Å, 2/3 of the V–V pairs at 3.88 Å, none of the Pu–V pairs at 7.26 Å and half of the V–V pairs at 7.27 Å", "energy_meV_per_magnetic_atom": 72}, {"order": "Pu opposed to V (spins opposed in all of the Pu–V pairs at 3.87 Å, none of the V–V pairs at 3.88 Å, all of the Pu–V pairs at 7.26 Å and none of the V–V pairs at 7.27 Å)", "energy_meV_per_magnetic_atom": 129}]}, "structure": {"cell": {"a": 6.704, "b": 11.687, "c": 7.278, "beta": 108.22}, "sites": [["Na", "2a", 0, 0, 0], ["Na", "4g", 0, 0.3391, 0], ["Pu", "2d", 0, 0.5, 0.5], ["V", "4h", 0, 0.1663, 0.5], ["Se", "4i", 0.2161, 0, 0.7169], ["Se", "8j", 0.2496, 0.179, 0.2847]], "relaxed_in": "r²SCAN", "starting_structure": "a calculated one from the Alexandria database"}, "ground_state": {"method": "r²SCAN", "program": "dft", "energy_above_hull_meV_per_atom": 6}, "notes_on_the_results": {"notes": ["By their coarse meshes of k-points, the list's energies can be several meV off.", "This is the lowest state found from 15 collinear starts. The list's distances and energies, per Pu or V atom, are from rougher runs with fewer k-points, on the structure relaxed from parallel spins. With the full k-points, and relaxed only where that promised a gain, the best other state of short period (spins opposed in none of the Pu–V pairs at 3.87 Å, none of V–V at 3.88 Å, all of Pu–V at 7.26 Å and all of V–V at 7.27 Å) lies 2.0 meV per Pu or V atom higher. An order that turns over less often, as with two layers up and two down, or unevenly, as with one spin in four, lies closer to parallel spins, at +1.0 meV per Pu or V atom with the full k-points, but isn't counted as the best other state. The list leaves out further states, from +41 up."]}}